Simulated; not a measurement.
{"formula": "NaTi3Bi5", "space_group": "P6/mmm", "property": "relaxed structure and formation energy", "method": {"name": "r²SCAN+rVV10", "program": "dft"}, "notes": ["A learned potential took the relaxation's first steps, and DFT finished it. No distortion of lower symmetry was looked for, except any that an order of spins or orbitals brings, so the crystal may be unstable against one.", "The hull is built from a list of measured and predicted phases of these elements, in the same method. Most of those were relaxed by a learned potential and then loosely by DFT, which in a few left the potential's cell as it was.", "In our tests the cohesive energies of 22 transition metals missed by 0.4 eV per atom on average, and a compound carries its elements' errors in proportion.", "Without spin–orbit coupling, which lowers free atoms of Tl, Pb, Bi and Po, the cohesive energy is too high.", "The states at the Fermi level are averaged over about 0.1 eV.", "A label such as Bi1 counts that element's sites, in the structure's order.", "Our list of phases has no other structure of this formula, so none was compared."], "structure": {"cell": {"a": 5.726, "c": 9.001}, "sites": [["Na", "1a", 0, 0, 0], ["Ti", "3g", 0.5, 0, 0.5], ["Bi", "1b", 0, 0, 0.5], ["Bi", "4h", "1/3", "2/3", 0.2253]], "relaxed_in": "r²SCAN+rVV10", "before_relaxation": {"source": "a calculated one from the Open Quantum Materials Database", "space_group": "P6/mmm", "cell": {"a": 5.745, "c": 9.011}, "sites": [["Na", "1a", 0, 0, 0], ["Ti", "3g", 0.5, 0, 0.5], ["Bi", "1b", 0, 0, 0.5], ["Bi", "4h", "1/3", "2/3", 0.2229]]}}, "values": {"formation_energy_eV_per_atom": -0.247, "energy_above_hull_meV_per_atom": 42, "cohesive_energy_eV_per_atom": 3.43, "band_gap_eV": 0.0, "states_at_fermi_level_per_eV_per_atom": 0.46, "unenhanced_sommerfeld_coefficient_mJ_per_K2_per_mol_of_atoms": 1.1, "density_g_per_cm3": 7.87, "volume_Å3_per_atom": 28.4, "magnetic_order": "none", "formation_energy_with_spin_orbit_eV_per_atom": -0.223, "band_gap_with_spin_orbit_eV": 0.0, "states_at_fermi_level_with_spin_orbit_per_eV_per_atom": 0.56, "dimensions_of_bonding": 3, "is_polar": false, "nearest_neighbours_Å": {"Ti–Bi": 2.86, "Ti–Ti": 2.86, "Na–Bi": 3.88}, "neighbours": {"Na": "12 Bi at 3.88 Å [2 more Bi at 4.50 Å]", "Ti": "4 Ti at 2.86 Å and 6 Bi (2 at 2.86 and 4 at 2.97 Å)", "Bi1": "6 Ti at 2.86 Å", "Bi2": "3 Ti at 2.97 Å, 3 Bi at 3.31 Å and 3 Na at 3.88 Å"}, "lowest_mixture_of_other_formulas": [{"formula": "NaTi3Bi4", "space_group": "Fmmm", "share_of_atoms": 0.593, "formation_energy_eV_per_atom": -0.324, "structure_is_by_analogy": true}, {"formula": "TiBi2", "space_group": "I4/mcm", "share_of_atoms": 0.333, "formation_energy_eV_per_atom": -0.205, "structure_is_by_analogy": true}, {"formula": "NaBi", "space_group": "P4/mmm", "share_of_atoms": 0.074, "formation_energy_eV_per_atom": -0.387, "structure_is_from": "the Materials Project"}], "energy_above_that_mixture_meV_per_atom": 42}, "notes_on_the_results": {"notes": ["The values with spin–orbit coupling rest on a further run, with no atom moved. All the others leave it out. In our tests on four compounds of Pb, formation energies lay 0.12 eV per atom below measured enthalpies on average without the coupling, and 0.03 below with it. The coupling's change in the states at the Fermi level is only rough, above all near a band's edge, since its tetrahedra aren't corrected for the bands' curvature.", "The formation energy is relative to bcc Na, ω-Ti (lower in r²SCAN+rVV10 than its usual form) and rhombohedral Bi.", "The relaxed crystal is itself among the listed phases, one from OQMD.", "No lower state came from starting with parallel or opposed spins."], "on_the_method": {"known_error": "On compounds with a large volume per atom in our tests, it missed measured formation enthalpies by 0.06 eV per atom and volumes by 1.7% on average. Its competing phases and elements may have used any of our builds. Put on one zero, their energies agreed within 0.13 meV per atom in nine of ten, but about one magnetic run in fifty ended in another state."}}, "run_times": {"relaxation_and_ground_state": ["The learned potential PET-MAD, first guess at the structure, which DFT may not use (9 atoms): 10 s on 4 vCPUs (Intel Xeon).", "r²SCAN+rVV10 single point, 5 runs (9 atoms): from 5 s (144 k-points, light settings) to 12 s (144 k-points, spin-polarised, light settings) on 4 vCPUs, summing to 41 s.", "r²SCAN+rVV10 single point, 4 runs (spin-polarised, light settings): from 10 s (9 atoms, 144 k-points) to 18 s (18 atoms, 72 k-points) on 16 vCPUs, summing to 60 s.", "r²SCAN+rVV10 relaxation, 2 runs (9 atoms): 9 s (196 k-points, 6 steps) and 15 s (486 k-points, 3 steps) on 16 vCPUs (Intel Xeon).", "r²SCAN+rVV10 single point with band energies (9 atoms, 245 k-points, bands at 95 k-points): 19 s on 16 vCPUs (Intel Xeon).", "r²SCAN+rVV10 single point with density of states (9 atoms, 100 k-points, 800-point k-mesh for the density of states): 9 s on 16 vCPUs (Intel Xeon).", "r²SCAN+rVV10+SOC single point with density of states (9 atoms, 100 k-points, 800-point k-mesh for the density of states): 59 s on 16 vCPUs (Intel Xeon).", "Together these used 49 vCPU-minutes."]}}